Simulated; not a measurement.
{"formula": "Ta2CS2", "space_group": "P-3m1", "property": "electron–phonon coupling and superconductivity", "method": {"name": "Harmonic phonons and their coupling to the electrons by linear response in PBEsol, with spin–orbit coupling, and then the isotropic Eliashberg equations, with an assumed μ* of 0.13, the conventional value (arXiv:cond-mat/9604124), which we take at the phonons' root mean square energy", "program": "dft", "known_error": "In our tests on 11 heavy superconductors it gave 0.4 to 3.4 times the measured transition temperatures, and typically 0.8 times."}, "notes": ["The mesh of phonons stands for a supercell 16 Å wide. The electrons' smearing of 0.4 eV, with which the phonons were calculated, can hide a weak charge-density wave. For the sums over the Fermi surface, the phonons and their coupling were interpolated onto a much denser mesh.", "Our own script gets the gap at 0 K, which is Δ and not 2Δ, from the isotropic transition by Mitrović's fit, the coherence length from that gap, and the penetration depth from λ and the plasma energy, as means over directions for a crystal without defects.", "It's in PBEsol since the DFT code's linear response in r²SCAN doesn't take spin–orbit coupling."], "caution": "Some of these results are doubtful; see the notes after them.", "structure": {"cell": {"a": 3.275, "c": 8.623}, "sites": [["Ta", "2d", "1/3", "2/3", 0.1369], ["C", "1a", 0, 0, 0], ["S", "2d", "1/3", "2/3", 0.6769]], "relaxed_in": "r²SCAN+rVV10", "starting_structure": "a calculated one from the Materials Project"}, "values": {"electron_phonon_coupling_lambda": 0.49, "lambda_by_the_element_that_moves": {"Ta": 0.36, "C": 0.06, "S": 0.07}, "three_lowest_branches_share_of_lambda_percent": 59, "most_strongly_coupled_share_of_the_zone_that_gives_half_of_lambda_percent": 27, "superconducting_temperature_K": 1.3, "superconducting_temperature_at_other_mu_star_K": {"0.10": 2.2, "0.16": 0.68}, "superconducting_temperature_anisotropic_K": 1.4, "superconducting_temperature_by_mcmillans_formula_K": 1.5, "superconducting_temperature_by_allen_and_dynes_formula_K": 1.6, "superconducting_gap_meV": 0.2, "gap_spread_percent": 49, "london_penetration_depth_nm": 62, "coherence_length_nm": 450, "sommerfeld_coefficient_with_phonon_enhancement_mJ_per_K2_per_mol_of_formula_units": 4.1, "states_of_both_spins_at_fermi_level_per_eV_per_atom": 0.23, "plasma_energy_eV": 3.9, "root_mean_square_fermi_speed_1e6_m_per_s": 0.63, "coupling_weighted_logarithmic_mean_phonon_energy_meV": 19, "coupling_weighted_root_mean_square_phonon_energy_meV": 32, "lambda_times_mean_square_phonon_energy_meV2": 510, "phonon_energy_below_which_half_of_lambda_lies_meV": 15, "highest_phonon_energy_meV": 81}, "ground_state": {"method": "r²SCAN+rVV10", "program": "dft", "energy_above_hull_meV_per_atom": 14, "magnetic_order": "none"}, "notes_on_the_results": {"notes": ["A separate calculation in r²SCAN, without spin–orbit coupling, found an imaginary harmonic phonon, of 5.8i meV. So the crystal may distort, or its softest phonons may depend much on the method or the meshes, and these values may be well off.", "The values aren't for the structure given, but for the one to which it relaxes again in PBEsol without dispersion forces or spin–orbit coupling, where its volume is 0.9% smaller.", "The anisotropic transition temperature is from equations that let the gap vary over the Fermi surface, and follow the density of states away from the Fermi level. At a quarter of that temperature, the middle 90% of the states at the Fermi level have gaps of 0.13 to 0.23 meV, a spread of 49% of their mean.", "With an eighth of the points on the mesh for the Fermi surface, λ comes out 7% lower, and the transition 0.4 K lower. The density of states on the mesh for the Fermi surface is 3% above the converged one, so λ is probably about as much too high. The figure that is given for the states at the Fermi level is the converged one, and not the mesh's. There were 2 runs, in which the phonons' mesh, the k-points and the Fermi surface's mesh stood for supercells of the following widths. At 14, 28 and 85 Å, some phonons came out imaginary between the calculated wavevectors. The run at 16, 32 and 97 Å gave this result. Since another run had very soft or imaginary phonons, the crystal may be nearly unstable, and the result is rougher than usual. At q = (0.5, 0, 0.5) in the reciprocal axes of the cell that is given, where a distortion would double the primitive cell, the phonons are merely interpolated, so an instability there could be missed.", "The remaining notes are on the crystal's structure and ground state.", "The crystal lies 14 meV per atom above another structure of this formula, one from our own calculations in space group P3m1."]}, "run_times": {"this_property": ["PBEsol single point (5 atoms, 144 k-points): 5 s on 4 vCPUs (AMD EPYC).", "PBEsol relaxation, 2 runs (5 atoms): 12 s (605 k-points, 7 steps) and 21 s (1,125 k-points, 8 steps) on 4 vCPUs (AMD EPYC).", "PBEsol+SOC DFPT electron–phonon coupling with its ground state, Boltzmann resistivity and Eliashberg equations, stopped early after an imaginary phonon (5 atoms, 288 k-points, 36-point q-mesh): 60 min on 60 vCPUs (Intel Xeon).", "PBEsol+SOC DFPT electron–phonon coupling with its ground state, Boltzmann resistivity and Eliashberg equations (5 atoms, 400 k-points, 50-point q-mesh, 10,800-point fine k- and q-mesh): 1.9 h on 60 vCPUs (Intel Xeon).", "Together these used 173 vCPU-hours."]}}